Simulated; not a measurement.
{"formula": "C24H24F6PS16", "space_group": "P-1", "property": "relaxed structure and formation energy", "method": {"name": "r²SCAN+rVV10", "program": "dft", "known_error": "On molecular and organic crystals with hydrogen in our tests, none with a Hubbard U, it put 14 formation energies 0.1 eV per atom below their measured enthalpies, and made volumes 5% too small, on average. Its competing phases and elements may have used any of our builds. Put on one zero, their energies agreed within 0.13 meV per atom in nine of ten, but about one magnetic run in fifty ended in another state."}, "notes": ["The hull is built from a list of measured and predicted phases of these elements, in the same method. Most of those were relaxed by a learned potential and then loosely by DFT, which in a few left the potential's cell as it was.", "The states at the Fermi level are averaged over about 0.1 eV.", "The formation energy leaves out zero-point energy, which matters with so much hydrogen.", "The cohesive energy is relative to free atoms, and not to free molecules.", "An organic compound can lie far above the hull and still keep, since its bonds change only over high barriers.", "The groups are judged by their atoms' distances, and leave out bonds to metals.", "A label such as C1 counts that element's sites, in the structure's order.", "Our list of phases has no other structure of this formula, so none was compared."], "structure": {"cell": {"a": 6.607, "b": 8.974, "c": 15.249, "alpha": 89.97, "beta": 89.24, "gamma": 69.32}, "sites": [["C", "2i", 0.0409, 0.5117, 0.3067], ["C", "2i", 0.0463, 0.4314, 0.1019], ["C", "2i", 0.076, 0.4039, 0.8613], ["C", "2i", 0.12, 0.5494, 0.6868], ["C", "2i", 0.1344, 0.3294, 0.4425], ["C", "2i", 0.2341, 0.2393, 0.5125], ["C", "2i", 0.3104, 0.3741, 0.8343], ["C", "2i", 0.2954, 0.0924, 0.2301], ["C", "2i", 0.3249, 0.0531, 0.6472], ["C", "2i", 0.4505, 0.3778, 0.912], ["C", "2i", 0.4836, 0.9253, 0.8074], ["C", "2i", 0.4905, 0.1091, 0.639], ["H", "2i", -0.0414, 0.4021, 0.0485], ["H", "2i", 0.0661, 0.3418, 0.1522], ["H", "2i", 0.0805, 0.3112, 0.9089], ["H", "2i", 0.2057, 0.4236, 0.0776], ["H", "2i", 0.1848, 0.0963, 0.1769], ["H", "2i", 0.2304, 0.2004, 0.2695], ["H", "2i", 0.3769, 0.2589, 0.8016], ["H", "2i", 0.4474, 0.2868, 0.9592], ["H", "2i", 0.4161, 0.0306, 0.8489], ["H", "2i", 0.3817, 0.6499, 0.1087], ["H", "2i", 0.3928, 0.4943, 0.9439], ["H", "2i", 0.4954, 0.822, 0.8478], ["P", "1a", 0, 0, 0], ["S", "2i", 0.0699, 0.6443, 0.2286], ["S", "2i", 0.1077, 0.6766, 0.5983], ["S", "2i", 0.123, 0.1167, 0.5682], ["S", "2i", 0.245, 0.4502, 0.3849], ["S", "2i", 0.2885, 0.9229, 0.7253], ["S", "2i", 0.2867, 0.9252, 0.2943], ["S", "2i", 0.3389, 0.5199, 0.7555], ["S", "2i", 0.4819, 0.2359, 0.551], ["F", "2i", 0.0616, 0.9099, 0.0934], ["F", "2i", 0.1639, 0.844, 0.9502], ["F", "2i", 0.1948, 0.069, 0.0105]], "relaxed_in": "r²SCAN+rVV10", "before_relaxation": {"source": "a measured one from the Crystallography Open Database", "space_group": "P-1", "cell": {"a": 6.737, "b": 9.115, "c": 15.649, "alpha": 88.87, "beta": 89.16, "gamma": 70.63}, "sites": [["C", "2i", 0.044, 0.512, 0.3101], ["C", "2i", 0.054, 0.426, 0.109], ["C", "2i", 0.066, 0.412, 0.8574], ["C", "2i", 0.114, 0.549, 0.684], ["C", "2i", 0.134, 0.335, 0.4436], ["C", "2i", 0.226, 0.249, 0.5116], ["C", "2i", 0.296, 0.38, 0.83], ["C", "2i", 0.314, 0.084, 0.239], ["C", "2i", 0.319, 0.057, 0.6412], ["C", "2i", 0.432, 0.385, 0.904], ["C", "2i", 0.478, 0.925, 0.796], ["C", "2i", 0.483, 0.115, 0.6324], ["H", "2i", 0.0054, 0.4152, 0.0514], ["H", "2i", 0.0284, 0.3482, 0.144], ["H", "2i", 0.0696, 0.338, 0.9035], ["H", "2i", 0.2002, 0.4087, 0.105], ["H", "2i", 0.2157, 0.1055, 0.1929], ["H", "2i", 0.2649, 0.178, 0.2754], ["H", "2i", 0.3527, 0.2786, 0.8069], ["H", "2i", 0.3564, 0.3957, 0.956], ["H", "2i", 0.4271, 0.0123, 0.8294], ["H", "2i", 0.4455, 0.7033, 0.094], ["H", "2i", 0.4772, 0.4766, 0.8971], ["H", "2i", 0.494, 0.8322, 0.8327], ["P", "1a", 0, 0, 0], ["S", "2i", 0.0769, 0.6387, 0.2297], ["S", "2i", 0.1055, 0.6702, 0.5951], ["S", "2i", 0.1204, 0.124, 0.5657], ["S", "2i", 0.2397, 0.4577, 0.3864], ["S", "2i", 0.2834, 0.9276, 0.7175], ["S", "2i", 0.301, 0.9206, 0.3008], ["S", "2i", 0.3268, 0.5219, 0.7506], ["S", "2i", 0.472, 0.2443, 0.5493], ["F", "2i", 0.068, 0.919, 0.087], ["F", "2i", 0.151, 0.855, 0.954], ["F", "2i", 0.18, 0.072, 0.003]]}}, "values": {"formation_energy_eV_per_atom": -0.243, "energy_above_hull_meV_per_atom": 147, "cohesive_energy_eV_per_atom": 4.46, "band_gap_eV": 0.0, "states_at_fermi_level_per_eV_per_atom": 0.06, "unenhanced_sommerfeld_coefficient_mJ_per_K2_per_mol_of_atoms": 0.13, "density_g_per_cm3": 1.91, "volume_Å3_per_atom": 11.91, "magnetic_order": "none", "covalent_groups_of_non_metals_per_formula_unit": {"C12H12S8": 2, "PF6": 1}, "dimensions_of_bonding": 0, "is_polar": false, "nearest_neighbours_Å": {"C–H": 1.09, "C–C": 1.36, "P–F": 1.62, "C–S": 1.74}, "neighbours": {"C1, C4, C5, C6, C9 and C12": "1 C at 1.36 to 1.37 Å and 2 S at 1.74 to 1.75 Å", "C2 and C10": "3 H at 1.09 Å and 1 C at 1.52 Å", "C3 and C7": "1 H at 1.09 to 1.10 Å, 2 C at 1.52 to 1.53 Å (C–C–C 112 to 115°) and 1 S at 1.82 to 1.83 Å", "C8 and C11": "2 H at 1.09 Å (107 to 110° apart), 1 C at 1.52 Å and 1 S at 1.81 Å (C–C–S 114 to 115°)", "H1, H2, H3, H4, H5, H6, H7, H8, H9, H10, H11 and H12": "1 C at 1.09 to 1.10 Å", "P": "6 F at 1.62 Å", "S1, S2, S3, S4, S5, S6, S7 and S8": "2 C at 1.74 to 1.83 Å (95 to 103° apart)", "F1, F2 and F3": "1 P at 1.62 Å"}, "lowest_mixture_of_other_formulas": [{"formula": "CH4", "space_group": "I-43m", "share_of_atoms": 0.405, "formation_energy_eV_per_atom": -0.258, "structure_is_from": "the Materials Project"}, {"formula": "C", "share_of_atoms": 0.257}, {"formula": "S", "share_of_atoms": 0.225}, {"formula": "PF5", "space_group": "P6_3/mmc", "share_of_atoms": 0.085, "formation_energy_eV_per_atom": -2.827, "structure_is_from": "the Materials Project"}, {"formula": "HF", "space_group": "Cmc2_1", "share_of_atoms": 0.028, "formation_energy_eV_per_atom": -1.678, "structure_is_from": "our own calculations"}], "energy_above_that_mixture_meV_per_atom": 147}, "measured": ["The calculation began from the structure of COD 7111437 (Kimura et al., Chemical Communications, 2004, doi:10.1039/b409631b).", "Measured: volume 12.77 Å³/atom (298 K, diffraction)."], "notes_on_the_results": {"notes": ["DFT reaches this structure both by itself and after a learned potential has taken the relaxation's first steps. No distortion of lower symmetry was looked for, except any that an order of spins or orbitals brings, so the crystal may be unstable against one.", "Its volume ends 7% smaller than in the measured structure from which it began. The calculation leaves out thermal and zero-point expansion.", "The strongest bonds, judged by their lengths, form separate C₁₂H₁₂S₈ and PF₆ groups, and the shortest contact between those is H–H at 2.10 Å. That joins two of one kind of part, and not parts of different kinds. Between atoms other than H it is S–F at 3.14 Å.", "The formation energy is relative to graphite, H₂ molecules, black P (measured enthalpies usually start from red P or else from white P, which lies higher), orthorhombic S₈ and F₂ molecules.", "No moments survive from a start with parallel spins.", "Its Fermi level lies about 1.2 eV above a gap of about 0.5 eV, with 7 electrons between them for every 71 atoms, and about 0.4 eV below a gap of about 0.9 eV, with 1 hole between them for every 71 atoms."]}, "run_times": {"relaxation_and_ground_state": ["The learned potential PET-MAD, first guess at the structure, which DFT may not use (71 atoms): 49 s on 4 vCPUs (AMD EPYC).", "r²SCAN+rVV10 single point, 5 runs (71 atoms): from 22 s (40 k-points, light settings) to 2.0 min (120 k-points, spin-polarised) on 16 vCPUs (Intel Xeon), summing to 3.9 min.", "r²SCAN+rVV10 relaxation, 4 runs (71 atoms): from 51 s (24 k-points, 12 steps) to 5.7 min (50 k-points, 14 steps) on 16 vCPUs (Intel Xeon), summing to 11 min.", "r²SCAN+rVV10 single point with band energies (71 atoms, 72 k-points, bands at 170 k-points): 88 s on 16 vCPUs (Intel Xeon).", "Together these used 4.5 vCPU-hours."]}}